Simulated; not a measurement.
{"formula": "TbAgPb", "space_group": "P6_3mc", "property": "Seebeck coefficient against doping and temperature", "of": {"carriers": "electrons"}, "method": {"name": "Boltzmann equation at a constant relaxation time, on HSE06's bands without spin–orbit coupling, as our own script fitted them to its levels and r²SCAN's", "program": "Our DFT code and BoltzTraP2 26.3.1", "known_error": "In our tests on five undoped semimetals at 300 K, it had the wrong sign in two, and missed the measured coefficients by 8 to 79 μV/K, while it gave another, Fe₂VAl, a false gap of about 1 eV. In later tests with our DFT code on ScAs and WSi₂, whose bands overlap by over 1 eV, it had the right signs, and missed their small coefficients by up to 7 μV/K. Our only test on a doped crystal whose bands overlap by over 0.1 eV in r²SCAN was Cu₃SbSe₄, which is really a semiconductor, and there it missed measured coefficients by up to 370 μV/K. Those tests were with spin–orbit coupling."}, "notes": ["Each mass is that of one parabolic band with as many electrons and the same conductivity or Seebeck coefficient. Those are of the electrons alone, and count the undoped crystal's own among them.", "The values without an axis are for grains of all orientations side by side.", "While one sign of carrier conducts, the coefficient depends on how the relaxation time changes with energy, and not on its length. The second set of values has scattering in proportion to the density of states, which in doped crystals missed measurements by more, nearly always falling short, and sometimes had the wrong sign. Among undoped semimetals it had the measured sign in CoSi, NbP, NbAs, TaAs and ScAs, but on r²SCAN's bands not in Fe₂VAl.", "Doping only moves the Fermi level in the static crystal's bands, which is crude at 10²¹ per cm³. Phonon drag and polarons are left out, and whether the crystal can be so doped or so heated isn't calculated.", "The remaining notes are on the crystal's structure and ground state.", "Tb is calculated as trivalent, with its 4f electrons held in the core, so their moment and levels are left out. Its PAW file is pslibrary's, regenerated with an added f projector that was set by agreement with VASP.", "The ground state's values with spin–orbit coupling are our DFT code's without it, plus the changes that VASP finds in r²SCAN, since our DFT code can't add it with our PAW files that hold 4f electrons in the core."], "caution": "Some of these results are doubtful; see the notes after them.", "values": {"net_doping_per_cm3": [1e+18, 1e+19, 1e+20, 1e+21], "seebeck_coefficient_microvolt_per_K": {"300 K": [-12, -12, -12, -12], "600 K": [-22, -22, -23, -24], "900 K": [-28, -28, -30, -34]}, "seebeck_coefficient_with_scattering_by_density_of_states_microvolt_per_K": {"300 K": [9, 9, 8, 11], "600 K": [22, 22, 21, 21], "900 K": [30, 30, 30, 30]}, "seebeck_coefficient_by_axis_microvolt_per_K": {"a": {"300 K": [-12, -12, -12, -10], "600 K": [-21, -21, -21, -20], "900 K": [-27, -27, -28, -28]}, "c": {"300 K": [-15, -15, -16, -20], "600 K": [-27, -27, -29, -42], "900 K": [-35, -36, -40, -61]}}, "conductivity_over_relaxation_time_1e18_per_ohm_m_s": {"300 K": [79, 80, 82, 110], "600 K": [79, 80, 82, 110], "900 K": [80, 80, 83, 110]}, "conductivity_over_relaxation_time_by_axis_1e18_per_ohm_m_s": {"a": {"300 K": [99, 100, 100, 130], "600 K": [99, 100, 100, 130], "900 K": [99, 100, 100, 130]}, "c": {"300 K": [39, 39, 41, 60], "600 K": [40, 40, 42, 61], "900 K": [42, 42, 43, 62]}}, "undoped_seebeck_coefficient_microvolt_per_K": {"300 K": -12, "600 K": -22, "900 K": -28}, "undoped_seebeck_coefficient_with_scattering_by_density_of_states_microvolt_per_K": {"300 K": 9, "600 K": 22, "900 K": 30}, "undoped_seebeck_coefficient_by_axis_microvolt_per_K": {"a": {"300 K": -12, "600 K": -21, "900 K": -27}, "c": {"300 K": -15, "600 K": -27, "900 K": -35}}, "undoped_conductivity_over_relaxation_time_1e18_per_ohm_m_s": {"300 K": 79, "600 K": 79, "900 K": 80}, "undoped_conductivity_over_relaxation_time_by_axis_1e18_per_ohm_m_s": {"a": {"300 K": 99, "600 K": 99, "900 K": 99}, "c": {"300 K": 39, "600 K": 40, "900 K": 42}}, "undoped_carriers_of_each_sign_per_cm3": {"300 K": 3.7e+20, "600 K": 3.9e+20, "900 K": 4.2e+20}, "fermi_level_above_the_conduction_band_bottom_eV": {"300 K": [0.19, 0.19, 0.21, 0.37], "600 K": [0.18, 0.18, 0.2, 0.36], "900 K": [0.17, 0.17, 0.19, 0.34]}, "conductivity_mass_in_electron_masses": {"300 K": [0.35, 0.35, 0.36, 0.47], "600 K": [0.37, 0.37, 0.38, 0.49], "900 K": [0.41, 0.41, 0.42, 0.52]}, "seebeck_mass_in_electron_masses": {"300 K": [0.88, 0.88, 0.88, 0.95], "600 K": [0.9, 0.9, 0.91, 0.99], "900 K": [0.94, 0.94, 0.95, 1.0]}, "highest_power_factor_over_relaxation_time_1e10_W_per_m_K2_s": {"300 K": 1.6, "600 K": 6.3, "900 K": 12}, "doping_at_that_power_factor_per_cm3": {"300 K": 1e+21, "600 K": 1e+21, "900 K": 1e+21}, "seebeck_coefficient_at_that_power_factor_microvolt_per_K": {"300 K": -12, "600 K": -24, "900 K": -34}, "overlap_of_these_bands_eV": 0.98}, "structure": {"cell": {"a": 4.776, "c": 7.532}, "sites": [["Tb", "2a", 0, 0, 0], ["Ag", "2b", "1/3", "2/3", 0.1817], ["Pb", "2b", "1/3", "2/3", 0.7809]], "relaxed_in": "r²SCAN", "starting_structure": "a calculated one from the Materials Project"}, "ground_state": {"method": "r²SCAN", "program": "our DFT code", "energy_above_hull_meV_per_atom": 0, "magnetic_order_without_4f_moments": "none"}, "notes_on_the_results": {"notes": ["The bands are r²SCAN's, corrected by a fit to HSE06's own levels at 98 k-points. Near the edges the fit misses a point that is left out of it by about 22 meV, on average.", "The bands have an overlap of 0.98 eV, against an overlap of 0.88 eV in r²SCAN. A narrow gap or an overlap can change much with the method, and these results with it. The 4f electrons of Tb are held in the core. That leaves out their moments, which would scatter the carriers, and their levels, which may lie in the gap and trap them.", "Within 0.3 eV of their bottom, the conduction bands have minima at M (3 valleys). Near the valence band's top the fit misses one of HSE06's own levels by 39 meV. Valleys with a barrier of under 15 meV between them count as one.", "These bands leave out spin–orbit coupling, which our DFT code can't give with the PAW files that we made to hold 4f in the core. It would change the coefficient wherever it splits or moves a band's edge. In VASP's r²SCAN, the bands have an overlap of 0.86 eV with it, and an overlap of 0.88 eV without.", "BoltzTraP2 interpolated the bands from 661 k-points that symmetry leaves distinct, and misses further points in and around the overlap by about 3 meV.", "If the real crystal has a gap, even HSE06 may leave it too narrow or closed, since the structure was relaxed without one, which can move the bonds that set it.", "The undoped crystal's own electrons and holes change the coefficient by 10 μV/K or more up to 10²¹ per cm³ at 300 K, up to 10²¹ at 600 K and up to 10²¹ at 900 K, and the second set's often at heavier doping and lower temperature too. Those values hang on the overlap, and on giving electrons and holes the same relaxation time.", "The undoped values hang on the overlap, and the coefficient above all on the assumption that electrons and holes have the same relaxation time. At 300, 600 and 900 K the two sets disagree even in its sign, so the bands alone don't settle it.", "The highest power factor is sought among the dopings of 10¹⁷ to 10²¹ per cm³ that give the coefficient the carriers' own sign, and leave the Fermi level within 0.5 eV of the overlap. At 300, 600 and 900 K it is still rising at one of those limits. At 300, 600 and 900 K its coefficient is under 100 μV/K in size, so the carriers' own conduction of heat would leave a poor thermoelectric.", "The remaining notes are on the crystal's structure and ground state.", "Learned potentials relaxed some other structures of this formula and put them higher, and DFT didn't calculate them, so one may still be lower."]}, "run_times": {"this_property": ["Our DFT code, r²SCAN single point with band energies, 5 runs (6 atoms, 486 k-points): from 12 s (bands at 10 k-points) to 31 s (bands at 175 k-points) on 4 vCPUs (AMD EPYC), summing to 86 s.", "Our DFT code, r²SCAN single point with band energies, 2 runs (6 atoms, 486 k-points): 10 s (bands at 246 k-points) and 13 s (bands at 242 k-points) on 16 vCPUs (AMD EPYC).", "Gaussian-process model of a hybrid's correction to the bands, 5 runs: 1 to 2 s each on 4 vCPUs (AMD EPYC), summing to 8 s.", "Our DFT code, HSE06 single point with band energies, 4 runs (6 atoms, 75 k-points, light settings): from 2.5 min (bands at 20 k-points) to 3.5 min (bands at 28 k-points) on 16 vCPUs (AMD EPYC), summing to 11 min.", "BoltzTraP2, band interpolation and Boltzmann transport (6 atoms, 12 bands, 661 irreducible k-points): 28 s on 4 vCPUs (AMD EPYC).", "BoltzTraP2, band interpolation and search for valleys (6 atoms, 12 bands, 661 irreducible k-points): 22 s on 4 vCPUs (AMD EPYC).", "Together these used 3.2 vCPU-hours."]}}